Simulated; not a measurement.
{"material": "amorphous Be₀.₉Ba₀.₁O₁ on 4H-SiC", "family": "amorphous insulators on GaN and silicon carbide", "design": {"channel": "4H-SiC", "host": "Be", "guest": "Ba", "share": 0.1, "nitrogen": 0}, "what": "one cell of amorphous Be₀.₉Ba₀.₁O₁", "formula": "Ba7Be64O71", "method": "Quenched from the melt with the learned potential PET-MAD, which also gave the vibrations, and relaxed with its cell in r²SCAN (our DFT code). The gap with vibrations is from one snapshot, so its difference from the gap at rest is noisy. A gap is at Γ. It passes over one filled level for every 20 anions, and up to as many empty ones that are spread over fewer than ten atoms. The optical permittivity is from r²SCAN in VASP.", "check_against_measurements": {"summary": "Barriers for holes were compared with 18 photoemission values from three groups, mostly of simple oxides on GaN. A change of insulator within one group's values was 0.63 eV off, against 1.03 eV for predicting no change, but among the metal oxides alone it was hardly better than predicting no change. Barriers for electrons failed the same check (1.6 eV off, no better than no change), and oxynitrides, the interface's own dipole and the other properties are unchecked.", "properties": {"barrier for holes": {"bar": "missed, with an error in a change of 0.63 eV, where 0.5 was allowed and predicting no change gives 1.03", "least_change_taken_as_resolved": "0.65 eV"}}, "failed": {"barrier for electrons": "an error in a change of 1.63 eV, against a bar of 0.50 and 1.60 for predicting no change"}}, "known_limit": "Against 12 measured cases on GaN and SiC, ten of this method's conduction edges were within about 0.8 eV, as often high as low. MgO's was about 3 eV too low, and that of an oxide of Al and Ti 1.5 eV too high. So a change in the barrier for electrons between insulators was no better than predicting none.", "caveats": ["By our own rule, a cell is partly crystallised if its cations' strongest Bragg peak is over half a perfect crystal's. Glassy ones have 0.15 to 0.4 of it, and some lie between.", "The hybrid's gaps of these glasses can miss those of real films by about 2 eV either way. Silica's is 9.9 eV against a measured 8.9 (Afanas'ev and Stesmans, 2000), and MgO's barriers on GaN are 2.3 eV for holes and 0.1 for electrons, against a measured 1.2 and 2.8 (Supardan and colleagues, 2019)."], "quench_ps": 14.7, "partly_crystallised": false, "density_g_cm3": 3.13, "optical_permittivity_zz": 2.783, "gap_ev": {"r2scan": 4.699, "hse06": 5.771, "dielectric_dependent_pbe0": 7.534, "dielectric_dependent_pbe0_with_vibrations": 7.481}, "cations": {"Ba": {"anions_around": 6.143, "median_bond_angstrom": 2.719}, "Be": {"anions_around": 3.531, "median_bond_angstrom": 1.607}}, "largest_force_left_ev_angstrom": 0.019, "structure_from_learned_potential": {"lattice_angstrom": [[11.326, 0.0, 0.0], [0.0, 11.326, 0.0], [0.0, 0.0, 11.326]], "sites_fractional": [["Be", 0.9461, 0.3686, 0.8154], ["O", 0.1639, 0.1995, 0.9872], ["O", 0.4907, 0.2146, 0.2203], ["Be", 0.7667, 0.961, 0.4817], ["O", 0.2301, 0.6013, 0.4532], ["Be", 0.4384, 0.272, 0.1045], ["Ba", 0.9716, 0.0169, 0.8944], ["O", 0.4096, 0.6018, 0.9228], ["O", 0.8123, 0.4507, 0.5241], ["Be", 0.6929, 0.418, 0.9856], ["O", 0.0382, 0.4661, 0.837], ["O", 0.4872, 0.2472, 0.9817], ["O", 0.5271, 0.2656, 0.7728], ["Be", 0.0705, 0.5592, 0.7274], ["O", 0.7512, 0.7473, 0.1379], ["O", 0.6966, 0.8931, 0.7771], ["Be", 0.6732, 0.4819, 0.4915], ["Be", 0.0484, 0.9653, 0.4236], ["Be", 0.2206, 0.1497, 0.3191], ["Be", 0.7628, 0.8939, 0.6592], ["O", 0.4162, 0.6518, 0.5847], ["O", 0.7129, 0.2906, 0.9453], ["Ba", 0.0079, 0.2851, 0.5032], ["Be", 0.0252, 0.9131, 0.2155], ["O", 0.2598, 0.9856, 0.0041], ["O", 0.0942, 0.9544, 0.552], ["O", 0.3029, 0.946, 0.4584], ["O", 0.0863, 0.3889, 0.0557], ["Be", 0.3281, 0.3314, 0.4445], ["Ba", 0.1979, 0.7811, 0.6377], ["O", 0.1057, 0.472, 0.285], ["Be", 0.6078, 0.1035, 0.5628], ["Be", 0.2152, 0.4783, 0.3746], ["Be", 0.9141, 0.8313, 0.3535], ["Be", 0.2855, 0.6623, 0.9089], ["Be", 0.6353, 0.5153, 0.1785], ["O", 0.1315, 0.239, 0.2243], ["O", 0.9067, 0.8833, 0.6792], ["O", 0.8003, 0.9331, 0.0076], ["Be", 0.3366, 0.9314, 0.3177], ["Be", 0.6266, 0.7324, 0.197], ["O", 0.3356, 0.5828, 0.1509], ["Ba", 0.6541, 0.1051, 0.07], ["O", 0.7379, 0.4763, 0.0963], ["O", 0.4548, 0.6248, 0.3544], ["Be", 0.055, 0.3677, 0.2092], ["Be", 0.2494, 0.1037, 0.9338], ["Be", 0.6787, 0.1584, 0.3591], ["O", 0.554, 0.0464, 0.8689], ["O", 0.3191, 0.3409, 0.1097], ["Be", 0.4125, 0.127, 0.2931], ["O", 0.2836, 0.7866, 0.8625], ["O", 0.9153, 0.3557, 0.2108], ["Be", 0.1697, 0.5076, 0.559], ["Be", 0.9031, 0.547, 0.566], ["Be", 0.5797, 0.3219, 0.2673], ["Be", 0.204, 0.0317, 0.5138], ["O", 0.7315, 0.0482, 0.5938], ["O", 0.3118, 0.8029, 0.268], ["O", 0.443, 0.4761, 0.7274], ["Be", 0.1953, 0.283, 0.1036], ["O", 0.9455, 0.2598, 0.9016], ["Be", 0.425, 0.9987, 0.4701], ["Be", 0.2182, 0.0129, 0.129], ["Be", 0.8545, 0.4696, 0.1692], ["Be", 0.6779, 0.0196, 0.8233], ["Be", 0.8412, 0.2512, 0.2421], ["Be", 0.3747, 0.1741, 0.5534], ["O", 0.6224, 0.1992, 0.4706], ["O", 0.8902, 0.9031, 0.2242], ["O", 0.1828, 0.5922, 0.9773], ["Be", 0.2091, 0.6152, 0.1104], ["Be", 0.4355, 0.6202, 0.0544], ["Be", 0.179, 0.7701, 0.2809], ["Be", 0.0898, 0.495, 0.9607], ["Be", 0.0397, 0.5839, 0.2407], ["O", 0.0828, 0.0139, 0.153], ["Be", 0.5568, 0.635, 0.6179], ["Be", 0.8208, 0.1083, 0.6793], ["O", 0.9019, 0.9566, 0.4298], ["O", 0.1258, 0.681, 0.194], ["O", 0.0274, 0.6901, 0.7503], ["Ba", 0.753, 0.7084, 0.9013], ["O", 0.852, 0.6667, 0.6039], ["O", 0.8401, 0.7237, 0.3775], ["O", 0.5828, 0.6555, 0.75], ["O", 0.0311, 0.5095, 0.5949], ["O", 0.5982, 0.8017, 0.3178], ["O", 0.428, 0.3058, 0.5556], ["Be", 0.8117, 0.8637, 0.1178], ["O", 0.7758, 0.1172, 0.808], ["O", 0.3328, 0.1434, 0.8318], ["Be", 0.4773, 0.4838, 0.3338], ["O", 0.1103, 0.0874, 0.3807], ["Be", 0.2551, 0.0857, 0.7339], ["Be", 0.932, 0.7462, 0.6764], ["O", 0.5091, 0.7028, 0.1291], ["Be", 0.5611, 0.3185, 0.4996], ["Be", 0.0513, 0.2775, 0.9787], ["O", 0.2542, 0.1242, 0.6054], ["O", 0.6408, 0.6238, 0.503], ["Be", 0.8503, 0.0152, 0.3073], ["O", 0.2956, 0.0534, 0.2354], ["O", 0.1866, 0.9837, 0.7926], ["Be", 0.9809, 0.9845, 0.6191], ["O", 0.5791, 0.408, 0.3936], ["O", 0.2061, 0.3875, 0.49], ["Ba", 0.4815, 0.8684, 0.7461], ["Be", 0.597, 0.9307, 0.3365], ["O", 0.2225, 0.5468, 0.6904], ["Be", 0.0469, 0.1231, 0.2465], ["O", 0.7167, 0.8454, 0.5376], ["O", 0.4778, 0.0609, 0.5761], ["O", 0.9069, 0.1352, 0.2666], ["O", 0.626, 0.3953, 0.6063], ["Be", 0.7666, 0.7184, 0.5031], ["O", 0.8342, 0.3464, 0.7401], ["O", 0.7067, 0.2507, 0.2611], ["O", 0.4769, 0.9988, 0.342], ["Ba", 0.3086, 0.3768, 0.8702], ["Be", 0.3634, 0.4446, 0.1905], ["Be", 0.4042, 0.6952, 0.2335], ["O", 0.6708, 0.6035, 0.2729], ["O", 0.5196, 0.4401, 0.191], ["Be", 0.2411, 0.9077, 0.8933], ["O", 0.9104, 0.5849, 0.2053], ["O", 0.072, 0.8517, 0.3313], ["Be", 0.3556, 0.5553, 0.6659], ["O", 0.3315, 0.1916, 0.3984], ["Be", 0.5172, 0.5535, 0.8267], ["Be", 0.3628, 0.6314, 0.4585], ["Be", 0.5036, 0.3605, 0.6758], ["Be", 0.5794, 0.3187, 0.89], ["Be", 0.4748, 0.1612, 0.8539], ["Be", 0.5922, 0.6709, 0.3748], ["O", 0.3471, 0.4267, 0.3322], ["O", 0.7087, 0.0201, 0.3456], ["O", 0.5957, 0.465, 0.9055], ["Be", 0.8039, 0.6649, 0.254], ["Be", 0.8041, 0.2488, 0.8512], ["O", 0.9501, 0.1123, 0.6501], ["Be", 0.7588, 0.3923, 0.6384]]}, "structure_after_r2scan": {"lattice_angstrom": [[11.304, 0.236, -0.183], [0.236, 11.152, 0.194], [-0.183, 0.194, 11.265]], "sites_fractional": [["Be", 0.9431, 0.3603, 0.8168], ["O", 0.177, 0.1943, 0.9926], ["O", 0.495, 0.2282, 0.2397], ["Be", 0.7738, 0.9655, 0.4781], ["O", 0.2272, 0.641, 0.4022], ["Be", 0.4516, 0.321, 0.1245], ["Ba", 0.9786, 0.0123, 0.9176], ["O", 0.4018, 0.5903, 0.9238], ["O", 0.8032, 0.4477, 0.5241], ["Be", 0.7031, 0.4104, 0.9887], ["O", 0.0324, 0.4614, 0.8345], ["O", 0.4908, 0.2785, 0.0009], ["O", 0.535, 0.2613, 0.781], ["Be", 0.0606, 0.5527, 0.7269], ["O", 0.7446, 0.7507, 0.1255], ["O", 0.7037, 0.8797, 0.7817], ["Be", 0.6653, 0.4852, 0.4872], ["Be", 0.0507, 0.9582, 0.4285], ["Be", 0.2214, 0.1493, 0.3194], ["Be", 0.7576, 0.9005, 0.6583], ["O", 0.4068, 0.6302, 0.5651], ["O", 0.7176, 0.2786, 0.9583], ["Ba", 0.9894, 0.2741, 0.4877], ["Be", 0.0434, 0.8709, 0.2113], ["O", 0.2769, 0.9692, 0.0128], ["O", 0.0973, 0.9586, 0.5615], ["O", 0.3097, 0.9448, 0.4699], ["O", 0.0716, 0.3897, 0.0511], ["Be", 0.3234, 0.3397, 0.4397], ["Ba", 0.2025, 0.7694, 0.6249], ["O", 0.1349, 0.4878, 0.2451], ["Be", 0.6091, 0.1046, 0.5679], ["Be", 0.2119, 0.5018, 0.3709], ["Be", 0.9205, 0.825, 0.3562], ["Be", 0.2774, 0.6565, 0.9045], ["Be", 0.6458, 0.5127, 0.173], ["O", 0.1348, 0.2329, 0.2214], ["O", 0.9058, 0.8858, 0.6742], ["O", 0.7805, 0.9483, 0.9987], ["Be", 0.3438, 0.9367, 0.3266], ["Be", 0.6207, 0.7386, 0.1809], ["O", 0.3194, 0.6023, 0.1464], ["Ba", 0.6239, 0.1013, 0.0902], ["O", 0.7511, 0.4755, 0.0944], ["O", 0.4577, 0.6316, 0.3367], ["Be", 0.0629, 0.3681, 0.1959], ["Be", 0.2546, 0.0888, 0.9313], ["Be", 0.6786, 0.1607, 0.3603], ["O", 0.568, 0.0393, 0.884], ["O", 0.3098, 0.3543, 0.1204], ["Be", 0.4168, 0.1369, 0.3036], ["O", 0.2748, 0.7828, 0.8539], ["O", 0.9277, 0.3592, 0.2317], ["Be", 0.1488, 0.4741, 0.5767], ["Be", 0.8898, 0.5422, 0.5692], ["Be", 0.5893, 0.3291, 0.276], ["Be", 0.2031, 0.0352, 0.5161], ["O", 0.7354, 0.0472, 0.5969], ["O", 0.3103, 0.8181, 0.2642], ["O", 0.4393, 0.4699, 0.7341], ["Be", 0.2141, 0.2608, 0.1111], ["O", 0.9521, 0.2489, 0.9048], ["Be", 0.4308, 0.9974, 0.4843], ["Be", 0.2348, 0.988, 0.14], ["Be", 0.8637, 0.4731, 0.1763], ["Be", 0.7061, 0.9929, 0.8676], ["Be", 0.8491, 0.2508, 0.2367], ["Be", 0.3721, 0.1786, 0.555], ["O", 0.6194, 0.2011, 0.4711], ["O", 0.8984, 0.8906, 0.2135], ["O", 0.1669, 0.6, 0.9727], ["Be", 0.195, 0.6477, 0.098], ["Be", 0.4274, 0.6166, 0.0547], ["Be", 0.1905, 0.7546, 0.3108], ["Be", 0.0821, 0.4953, 0.9583], ["Be", 0.045, 0.6027, 0.2213], ["O", 0.0975, 0.9892, 0.161], ["Be", 0.5464, 0.6332, 0.6078], ["Be", 0.8224, 0.1042, 0.6878], ["O", 0.905, 0.9567, 0.4235], ["O", 0.1108, 0.7197, 0.1804], ["O", 0.0331, 0.6867, 0.7411], ["Ba", 0.7526, 0.6743, 0.8836], ["O", 0.8432, 0.6645, 0.6115], ["O", 0.8385, 0.7229, 0.3797], ["O", 0.5675, 0.6554, 0.7412], ["O", 0.0175, 0.4931, 0.6002], ["O", 0.5982, 0.8062, 0.3014], ["O", 0.4222, 0.3125, 0.5558], ["Be", 0.8065, 0.8657, 0.1066], ["O", 0.7854, 0.1063, 0.8162], ["O", 0.3472, 0.1352, 0.8343], ["Be", 0.474, 0.4888, 0.3133], ["O", 0.1162, 0.0812, 0.3825], ["Be", 0.2567, 0.0929, 0.7382], ["Be", 0.9299, 0.7477, 0.6736], ["O", 0.5004, 0.7099, 0.1158], ["Be", 0.5551, 0.3234, 0.4996], ["Be", 0.0581, 0.273, 0.9816], ["O", 0.252, 0.1307, 0.6077], ["O", 0.6351, 0.63, 0.4977], ["Be", 0.8566, 0.0082, 0.2928], ["O", 0.3046, 0.0597, 0.2387], ["O", 0.185, 0.0051, 0.8134], ["Be", 0.9848, 0.9881, 0.6282], ["O", 0.5755, 0.4155, 0.3927], ["O", 0.1939, 0.4017, 0.4752], ["Ba", 0.4842, 0.876, 0.7644], ["Be", 0.6045, 0.9292, 0.3461], ["O", 0.2186, 0.5297, 0.6788], ["Be", 0.054, 0.1044, 0.2396], ["O", 0.7114, 0.8532, 0.5291], ["O", 0.4795, 0.0664, 0.5877], ["O", 0.9133, 0.1266, 0.2459], ["O", 0.6187, 0.3979, 0.6074], ["Be", 0.7602, 0.7219, 0.5016], ["O", 0.8251, 0.3468, 0.7496], ["O", 0.7176, 0.2583, 0.2697], ["O", 0.4829, 0.0011, 0.3589], ["Ba", 0.3071, 0.3688, 0.8777], ["Be", 0.2844, 0.4646, 0.1994], ["Be", 0.4007, 0.7108, 0.221], ["O", 0.6758, 0.6021, 0.2669], ["O", 0.5305, 0.441, 0.1821], ["Be", 0.2433, 0.9034, 0.8988], ["O", 0.9148, 0.5921, 0.2058], ["O", 0.0736, 0.8376, 0.3533], ["Be", 0.3518, 0.5372, 0.6527], ["O", 0.3274, 0.1983, 0.4017], ["Be", 0.5119, 0.5502, 0.8256], ["Be", 0.3635, 0.6363, 0.4333], ["Be", 0.5054, 0.359, 0.6816], ["Be", 0.5811, 0.3178, 0.9016], ["Be", 0.4872, 0.147, 0.8393], ["Be", 0.5928, 0.6727, 0.3619], ["O", 0.3434, 0.4414, 0.3335], ["O", 0.7123, 0.023, 0.34], ["O", 0.6104, 0.4689, 0.9011], ["Be", 0.8021, 0.6708, 0.2522], ["Be", 0.8037, 0.2379, 0.8604], ["O", 0.9486, 0.1184, 0.6503], ["Be", 0.7516, 0.3903, 0.6413]]}, "run_times": ["r²SCAN and HSE06 on the channel's crystal in our DFT code (8 atoms): 8 s on 16 vCPUs (Intel Xeon).", "melt, quench and vibrations of the glass with PET-MAD, 6 runs (142 atoms): 3,108 to 4,304 s each on 4 vCPUs (AMD EPYC).", "r²SCAN relaxation of the glass in our DFT code, 6 runs (142 atoms): 207 to 652 s each on 16 vCPUs (Intel Xeon).", "levels of the glass in our DFT code, once with HSE06 and twice with dielectric-dependent PBE0, 6 runs (142 atoms): 235 to 383 s each on 16 vCPUs (Intel Xeon).", "melt and quench of the insulator on the channel with PET-MAD, 10 runs (312 atoms): 708 to 2,829 s each on 16 vCPUs (AMD EPYC, Intel Xeon).", "r²SCAN relaxation of the stack in our DFT code, 10 runs (408 atoms): 236 to 445 s each on 16 vCPUs (Intel Xeon)."]}